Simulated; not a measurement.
{"film": "amorphous In–Ga oxide (In:Ga = 1:5)", "defect": "one added H", "method": "Plane-wave PAW DFT in VASP 6.6.1, with the potentials In_d, Ga_d_GW, Zn, O and H, at 450 eV, in a periodic amorphous cell of about 72 metal atoms, made self-consistent at the one k-point (¼, ¼, ¼). Each run begins with a rough one in PBEsol, which in a charged cell gives a BRMIX warning, as it starts from neutral atoms. Every run is a single point at a structure that r²SCAN relaxed in our DFT code, in a cell that a learned potential had quenched. A defect's structure is a minimum from a search about one site. It needn't be the lowest there, nor its charge the stable one. The cell has one defect for about 100 O, and a uniform background cancels any charge. Its O are matched to the perfect film's by the least movement, which also names any vacant site, and a distance from the defect is from the nearest of that site and its H. r²SCAN and LAK are meta-GGAs, and HSE06 is a screened hybrid. A hyperfine coupling, as ESR or ENDOR sees it, is between the cell's one unpaired electron and a nucleus, with the atoms at rest, scalar relativity and no spin–orbit coupling. It has an isotropic (Fermi contact) part and a dipolar one, and its principal values include both. The core's polarisation is included for O, and left out for the metals. The nuclear g-factors are 5.586 for ¹H, −0.758 for ¹⁷O, 1.231 for ¹¹⁵In, 1.344 for ⁶⁹Ga and 0.350 for ⁶⁷Zn, from PySCF's table. An atom's spin is that within its own sphere, so the atoms' spins add up to less than one, and H's small sphere holds only about 37% of a neutral H atom's. The spread is the share of the atoms over which the spin lies, by the participation ratio of their spins' sizes. The pattern's standard deviation is that in field of all the ESR lines together, resolved splittings included, from the couplings of all the cell's In, Ga and H, taken as those isotopes, over all directions, at a g of 2 and in a much greater field. It isn't one line's width, and where one nucleus gives most of it, ESR may see separate lines. In, Ga and Zn count as bonded to O within 2.65, 2.35 and 2.5 Å, and to H within 2.45, 2.2 and 2.25, and H to O within 1.3.", "film's_making": "The film is modelled by 8 cubic, periodic and stoichiometric cells of 180 atoms, with no surface and no hydrogen of their own. A learned potential cooled each from a melt, at 10 K/ps from 1,900 to 700 K, at no pressure. r²SCAN relaxed the cells to zero pressure, though a cube keeps a shear stress of about 1 GPa, and aged them: it put a vacancy (neutral, and +2) or a proton at each O, or a hydride beside each metal atom, relaxed, undid that and relaxed again, and kept any form that was over 0.04 eV lower with no O–O or metal–metal bond. A wider search can still find lower ones. A sputtered or ALD film isn't made so, and its structure may differ.", "known_errors": "Such a form is almost never the stable one, and many sites have none. Of about 2,100, 99% lay over the mean of the two neighbouring charges in HSE06, and a neutral H atom by 1.7 to 3.2 eV. In eight small radicals in r²SCAN, each element's largest principal values were on average within 3% of those of PySCF with all electrons. In another, whose spin lies in a p orbital of O, r²SCAN's isotropic part there was 50% too large, and HSE06's 4%. At a Zn with spin in its d shell, the core's term that is left out can exceed the isotropic coupling. In six defects' cells in r²SCAN, four k-points moved the largest isotropic coupling by at most 3%, though in three the gap closed, so a larger cell, which wasn't tried, might not hold the electron so. LAK's and HSE06's values are at r²SCAN's structure, and would differ at their own. No second code has repeated a film.", "lab_check": "Against the largest principal values at ten nuclei, of interstitial Zn in ZnSe, H in CaF₂, muonium in MgO and the radicals ZnH, GaO and InO, HSE06's median miss was 5%, with eight within 30%, which passes our bars of 15% and three quarters. r²SCAN's was 5%, and LAK's 6%. But the only Ga and In among them, in GaO and InO, were 46 and 68% too small in HSE06, 30 and 44% in r²SCAN, and 10 and 12% in LAK. We found no measured coupling of a vacancy, or in a film.", "series": "Hyperfine couplings: added H atoms in amorphous In–Ga oxide (In:Ga = 1:5)", "cell": {"name": "cell 1, site 114", "atoms_with_no_defect": "In12 Ga60 O108", "side_Å": 12.97, "film's_density_g/cm³": 5.5}, "charge": "0", "hydrogen_is": "H on metal", "atoms_within_4_Å_of_the_defect_or_described_below,_by_their_numbers_in_this_cell,_xyz_in_Å": "H 180: 0.00 0.00 0.00; Ga 36: -1.14 0.66 -1.74; O 132: 1.43 0.38 1.97; O 86: 1.22 -1.93 -1.04; O 131: 0.54 1.05 -2.29; O 121: -0.65 2.26 1.10; O 147: -1.42 -1.16 -1.93; O 114: -2.46 1.06 -0.51; O 173: -2.04 -0.82 1.63; Ga 38: -2.24 1.13 1.37; In 10: 2.00 -0.52 -2.36; O 168: 3.08 0.44 -0.66; Ga 67: 0.33 1.80 2.70; Ga 33: 3.04 0.76 1.10; In 2: -0.43 -3.00 -1.65; O 148: -1.35 1.03 3.21; Ga 39: -2.62 -2.36 0.87; Ga 22: 1.83 -1.20 2.92; O 159: -1.31 -3.47 0.24; Ga 35: -1.38 -0.79 3.36; Ga 21: 1.07 2.83 -2.28; Ga 19: -0.68 3.89 0.24; O 77: 1.98 -2.81 1.98; Ga 12: -3.25 -1.03 -2.06", "about_this_form": ["This form is a minimum in r²SCAN, but not in HSE06. Relaxing it in HSE06 in our DFT code led to another structure, with a move of 0.1 Å. All values here, HSE06's included, are at r²SCAN's structure."], "electrons": "one fewer than O²⁻, OH⁻, H⁻ and H₂ need, as with a neutral H atom or a hole on O", "energy_over_the_mean_of_the_two_neighbouring_charges'_forms_(at_−1,_the_one_that_was_searched_as_H⁻_on_metal)_in_HSE06_in_dft,_which_is_positive_if_this_form_is_never_the_stable_one_eV": 1.91, "spin's_spread": {"r²SCAN": 0.014, "LAK": 0.015, "HSE06": 0.013}, "atom_with_the_most_spin_in_its_sphere": {"r²SCAN": "H 180", "LAK": "H 180", "HSE06": "H 180"}, "nuclei,_which_are_any_H_and_the_atoms_with_the_most_spin_or_contact_density": [{"nucleus": "¹H of atom 180", "neighbours_(and_how_many_O_each_metal_has)": "Ga at 2.18 Å (4 O); nearest O at 2.46 and 2.51 Å", "spin_in_s,_p_and_d": {"r²SCAN": "0.348 0.001 0.000", "LAK": "0.350 0.001 0.000", "HSE06": "0.357 0.001 0.000"}, "isotropic_coupling_MHz": {"r²SCAN": 1324, "LAK": 1327, "HSE06": 1347}, "principal_values_MHz": {"r²SCAN": [1320, 1323, 1330], "LAK": [1322, 1325, 1333], "HSE06": [1343, 1346, 1353]}}, {"nucleus": "¹⁷O of atom 131", "neighbours_(and_how_many_O_each_metal_has)": "Ga at 1.81 Å (4 O), Ga at 1.85 Å (4 O), In at 2.15 Å (5 O)", "from_the_defect_Å": 2.57, "in_the_perfect_film": "Ga at 1.79 Å (4 O), Ga at 1.85 Å (4 O), In at 2.15 Å (5 O)", "moved_from_there_Å": 0.1, "spin_in_s,_p_and_d": {"r²SCAN": "0.002 0.043 0.000", "LAK": "0.003 0.044 0.000", "HSE06": "0.002 0.038 0.000"}, "isotropic_coupling_MHz": {"r²SCAN": -19.0, "LAK": -21.6, "HSE06": -17.7}, "principal_values_MHz": {"r²SCAN": [-9.8, -10.2, -36.9], "LAK": [-12.7, -13.0, -39.2], "HSE06": [-9.4, -9.8, -33.9]}}, {"nucleus": "¹⁷O of atom 86", "neighbours_(and_how_many_O_each_metal_has)": "In at 2.06 Å (6 O), In at 2.08 Å (5 O), In at 2.09 Å (5 O)", "from_the_defect_Å": 2.51, "in_the_perfect_film": "In at 2.06 Å (6 O), In at 2.08 Å (5 O), In at 2.09 Å (5 O)", "moved_from_there_Å": 0.01, "spin_in_s,_p_and_d": {"r²SCAN": "0.003 0.026 0.000", "LAK": "0.003 0.030 0.000", "HSE06": "0.002 0.021 0.000"}, "isotropic_coupling_MHz": {"r²SCAN": -21.4, "LAK": -24.8, "HSE06": -18.8}, "principal_values_MHz": {"r²SCAN": [-15.8, -16.0, -32.3], "LAK": [-18.8, -18.9, -36.7], "HSE06": [-14.2, -14.3, -27.9]}}, {"nucleus": "⁶⁹Ga of atom 36", "neighbours": "O at 1.81, 1.85, 1.85 and 1.94 Å; H at 2.18 Å; nearest metal Ga at 2.73 Å", "from_the_defect_Å": 2.18, "in_the_perfect_film": "O at 1.79, 1.84, 1.85 and 1.90 Å; nearest metal Ga at 2.73 Å", "moved_from_there_Å": 0.08, "spin_in_s,_p_and_d": {"r²SCAN": "-0.007 -0.001 0.014", "LAK": "-0.007 -0.002 0.013", "HSE06": "-0.006 0.001 0.013"}, "isotropic_coupling_MHz": {"r²SCAN": -132, "LAK": -138, "HSE06": -123}, "principal_values_MHz": {"r²SCAN": [-117, -137, -141], "LAK": [-123, -143, -148], "HSE06": [-107, -129, -133]}}, {"nucleus": "¹¹⁵In of atom 10", "neighbours": "O at 2.08, 2.10, 2.15, 2.23 and 2.25 Å; nearest metal Ga at 3.08 Å", "from_the_defect_Å": 3.14, "in_the_perfect_film": "O at 2.08, 2.09, 2.15, 2.22 and 2.26 Å; nearest metal Ga at 3.08 Å", "moved_from_there_Å": 0.02, "spin_in_s,_p_and_d": {"r²SCAN": "-0.001 -0.001 0.000", "LAK": "-0.001 -0.001 0.000", "HSE06": "-0.001 -0.001 0.000"}, "isotropic_coupling_MHz": {"r²SCAN": -20.7, "LAK": -23.1, "HSE06": -19.0}, "principal_values_MHz": {"r²SCAN": [-20.1, -20.5, -21.4], "LAK": [-22.3, -23.0, -23.9], "HSE06": [-18.5, -18.8, -19.6]}}, {"nucleus": "⁶⁹Ga of atom 38", "neighbours": "O at 1.88, 1.90, 1.97, 1.98 and 2.04 Å; nearest metal Ga at 2.89 Å", "from_the_defect_Å": 2.86, "in_the_perfect_film": "O at 1.89, 1.90, 1.96, 1.97 and 2.05 Å; nearest metal Ga at 2.89 Å", "moved_from_there_Å": 0.02, "spin_in_s,_p_and_d": {"r²SCAN": "-0.001 -0.001 0.000", "LAK": "-0.001 -0.001 0.000", "HSE06": "-0.001 -0.001 0.000"}, "isotropic_coupling_MHz": {"r²SCAN": -12.2, "LAK": -12.8, "HSE06": -12.2}, "principal_values_MHz": {"r²SCAN": [-11.6, -12.5, -12.7], "LAK": [-12.0, -13.0, -13.3], "HSE06": [-11.4, -12.5, -12.6]}}, {"nucleus": "¹¹⁵In of atom 2", "neighbours": "O at 2.06, 2.11, 2.14, 2.14, 2.41 and 2.52 Å; nearest metal Ga at 2.92 Å", "from_the_defect_Å": 3.45, "in_the_perfect_film": "O at 2.06, 2.11, 2.14, 2.14, 2.42 and 2.54 Å; nearest metal Ga at 2.92 Å", "moved_from_there_Å": 0.01, "spin_in_s,_p_and_d": {"r²SCAN": "0.000 0.000 0.000", "LAK": "-0.001 -0.001 0.000", "HSE06": "0.000 0.000 0.000"}, "isotropic_coupling_MHz": {"r²SCAN": -11.1, "LAK": -15.3, "HSE06": -8.4}, "principal_values_MHz": {"r²SCAN": [-10.5, -11.2, -11.7], "LAK": [-14.5, -15.4, -16.0], "HSE06": [-7.9, -8.4, -9.0]}}], "ESR_pattern's_standard_deviation_mT": {"whole": {"r²SCAN": 24.4, "LAK": 24.5, "HSE06": 24.7}, "without_the_nucleus_that_adds_most": {"r²SCAN": 5.9, "LAK": 6.3, "HSE06": 5.4}}, "run_times": ["r²SCAN single point with spin, and hyperfine couplings, in VASP (181 atoms): 2,156 s on 16 vCPUs (AMD EPYC).", "LAK single point with spin, and hyperfine couplings, in VASP (181 atoms): 1,831 s on 16 vCPUs (Intel Xeon).", "HSE06 single point with spin, and hyperfine couplings, in VASP (181 atoms): 3,496 s on 32 vCPUs (Intel Xeon)."]}